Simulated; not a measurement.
{"formula": "SrCuSbS3", "space_group": "P2_1/m", "property": "dielectric response", "method": {"name": "r²SCAN perturbation theory, at 0 K", "program": "dft", "known_error": "In our tests against measurements, in r²SCAN, electronic permittivities over 5, in transition metals' compounds, were typically 16% too high (12 crystals)."}, "notes": ["In our tests on crystals that have gaps under 1.5 eV and no Pb or Bi, the electronic permittivity was up to 40% off.", "Our six compounds of Cu had electronic permittivities 15 to 38% too high.", "The indices and the reflectance, at normal incidence, hold well below the gap and above the vibrations, and the polarisability is by Clausius and Mossotti's relation. A single permittivity is a mean over directions, and the single index and the reflectance follow from the mean electronic permittivity. The principal indices are listed lowest first, and the birefringence is their spread.", "Tensors have x along a and y in the plane of a and b, and a Born tensor is that of the atom at its site's listed position, with a row for each direction of the field. An element's sites are numbered in the structure's order.", "The listed frequencies are harmonic, at Γ and transverse, with each degenerate set given once, and a negative one is imaginary. Stability away from Γ wasn't calculated.", "The values leave out spin–orbit coupling.", "The remaining notes are on the crystal's structure and ground state.", "r²SCAN puts Cu's and Ag's filled d levels too high, so such a compound's gap is typically 0.6 to 1.1 eV too narrow, and can close."], "caution": "Some of these results are doubtful; see the notes after them.", "values": {"static_permittivity": null, "electronic_permittivity": 8.25, "ionic_permittivity": null, "refractive_index": 2.87, "principal_refractive_indices": [2.517, 3.027, 3.04], "birefringence": 0.523, "reflectance_below_the_gap": 0.234, "electronic_polarisability_Å3_per_formula_unit": 23.2, "static_permittivity_tensor": null, "electronic_permittivity_tensor": [[7.31, 0, 1.34], [0, 9.24, 0], [1.34, 0, 8.19]], "born_charges_e": [{"site": "Sr", "mean": 2.97, "tensor": [[3.26, 0, -0.65], [0, 2.57, 0], [-0.82, 0, 3.08]]}, {"site": "Cu", "mean": 0.59, "tensor": [[0.42, 0, 0.24], [0, 0.87, 0], [0.22, 0, 0.49]]}, {"site": "Sb", "mean": 5.17, "tensor": [[3.73, 0, 2.17], [0, 6.68, 0], [1.77, 0, 5.1]]}, {"site": "S1", "mean": -3.13, "tensor": [[-3.05, 0, -0.36], [0, -4.16, 0], [-0.42, 0, -2.18]]}, {"site": "S2", "mean": -3.18, "tensor": [[-3.04, 0, -0.66], [0, -3.88, 0], [-0.35, 0, -2.63]]}, {"site": "S3", "mean": -2.42, "tensor": [[-1.32, 0, -0.74], [0, -2.07, 0], [-0.41, 0, -3.86]]}], "infrared_active_frequencies_cm-1": [-16, 56, 58, 92, 105, 120, 133, 134, 168, 198, 204, 208, 215, 254, 269], "permittivity_that_each_adds": null, "other_optical_frequencies_cm-1": [-17, 53, 69, 74, 91, 99, 106, 125, 126, 131, 151, 209, 210, 220, 221, 231, 267, 279], "highest_polar_longitudinal_frequency_cm-1": 285}, "structure": {"cell": {"a": 8.35, "b": 3.933, "c": 8.609, "beta": 103.45}, "sites": [["Sr", "2e", 0.183, 0.25, 0.2393], ["Cu", "2e", 0.0802, 0.25, 0.5842], ["Sb", "2e", 0.6675, 0.25, 0.1638], ["S", "2e", 0.1089, 0.25, 0.8659], ["S", "2e", 0.5661, 0.25, 0.8347], ["S", "2e", 0.7895, 0.25, 0.4878]], "relaxed_in": "r²SCAN", "starting_structure": "a calculated one from the Alexandria database"}, "ground_state": {"method": "r²SCAN", "program": "dft", "energy_above_hull_meV_per_atom": 85, "magnetic_order": "none"}, "notes_on_the_results": {"notes": ["The least direct gap is only 1.07 eV in r²SCAN, whose gaps are usually too narrow, so the electronic permittivity and the figures that grow with it may be too large. In our tests r²SCAN's ε∞ was 7% above measurement in GaAs, but 29% in Cu₂O, whose band edge has d states.", "The static permittivity is too unsure to count as a result. A polar vibration, at 16i cm⁻¹, is too near zero to tell whether the crystal would distort, since for such a vibration a real frequency under 21 cm⁻¹ can't be told from an imaginary one. From the electrons and the real vibrations alone, the static permittivity would be 25.9 along b, and from 15.9 to 41.8 in the plane of a and c, with a mean of 27.9. That leaves out a polar vibration that came out imaginary or at zero, so a real crystal's value may be far higher for a field along that vibration's dipole.", "The lowest optical vibration's kinetic energy is 86% Sb, and the highest one's 95% S.", "The structure's symmetry forbids piezoelectricity.", "The remaining notes are on the crystal's structure and ground state.", "Another structure of this formula, one built by analogy with a form of BaCuSbS₃, in space group Pbam, lies 82 meV per atom below the crystal."]}, "run_times": {"this_property": ["r²SCAN DFPT Γ-point phonons, permittivity and Born charges with their ground state (12 atoms, 80 k-points, further k-points of its own for the field's response): 2.2 min on 16 vCPUs (Intel Xeon).", "r²SCAN DFPT Γ-point phonons with their ground state (12 atoms, 336 k-points): 2.5 min on 16 vCPUs (Intel Xeon).", "Together these used 75 vCPU-minutes."]}}